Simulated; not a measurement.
{"formula": "TbBi2O4Br", "space_group": "P4/mmm", "property": "effective masses", "method": {"name": "r²SCAN without spin–orbit coupling or phonons, as the bare bands' conductivity masses, averaged over each edge's carriers at 300 K", "program": "Our DFT code and BoltzTraP2 26.3.1", "known_error": "Without spin–orbit coupling, masses in compounds of Tl, Pb, Bi, Po or At can be far off, and in our tests on two lead chalcogenides were about four times the measured ones or more."}, "notes": ["A carrier's mass is the harmonic mean over directions.", "The distance to the next band is the least at one k-point, among the states within 0.1 eV of the edge.", "Spin–orbit coupling on its heavy atoms can change the masses markedly.", "Real 4f levels, which are left out, can lie within the gap, and then take the place of a band edge.", "The remaining notes are on the crystal's structure and ground state.", "Tb is calculated as trivalent, with its 4f electrons held in the core, so their moment and levels are left out. Its PAW file is pslibrary's, regenerated with an added f projector that was set by agreement with VASP.", "Tb's filled 4f level can really lie above the anions' bands, and narrow the gap greatly.", "The gap in r²SCAN is typically 20 to 30% too narrow, by our tests.", "With spin–orbit coupling a gap in r²SCAN is usually too narrow, so it needn't be nearer the real one than the gap without.", "The ground state's values with spin–orbit coupling are our DFT code's without it, plus the changes that VASP finds in r²SCAN, since our DFT code can't add it with our PAW files that hold 4f electrons in the core."], "caution": "The crystal's structure or ground state is in some doubt; see the notes after the results.", "values": {"electron_mass_mₑ": 0.27, "electron_masses_by_direction_mₑ": {"in the ab plane": 0.22, "along c": 0.49}, "electron_density_of_states_mass_mₑ": 0.28, "effective_density_of_conduction_states_at_300_K_per_cm3": 3.8e+18, "conduction_bottom_at": "Γ", "distance_to_the_next_conduction_band_eV": 2.04, "hole_mass_mₑ": 1.0, "hole_masses_by_direction_mₑ": {"in the ab plane": 1.1, "along c": 0.93}, "hole_density_of_states_mass_mₑ": 1.9, "effective_density_of_valence_states_at_300_K_per_cm3": 6.7e+19, "valence_top_at": "R", "distance_to_the_next_valence_band_eV": 0.68}, "structure": {"cell": {"a": 3.886, "c": 9.265}, "sites": [["Tb", "1a", 0, 0, 0], ["Bi", "2h", 0.5, 0.5, 0.2683], ["O", "4i", 0, 0.5, 0.1497], ["Br", "1b", 0, 0, 0.5]], "relaxed_in": "r²SCAN", "starting_structure": "a measured one from the Crystallography Open Database"}, "ground_state": {"method": "r²SCAN", "program": "our DFT code", "energy_above_hull_meV_per_atom": 0, "magnetic_order_without_4f_moments": "none"}, "notes_on_the_results": {"notes": ["The remaining notes are on the crystal's structure and ground state.", "The ground state's band edges weren't searched for again with spin–orbit coupling, so its gap with that may be too wide."]}, "run_times": {"this_property": ["Our DFT code, r²SCAN single point with band energies, 2 runs (8 atoms, 72 k-points): 9 s (bands at 50 k-points) and 9 s (bands at 60 k-points) on 4 vCPUs (AMD EPYC).", "Our DFT code, r²SCAN single point with band energies, 4 runs (8 atoms, 72 k-points): from 7 s (bands at 216 k-points) to 9 s (bands at 320 k-points) on 16 vCPUs (AMD EPYC), summing to 33 s.", "BoltzTraP2, band interpolation and Boltzmann transport (8 atoms, 3 bands, 534 irreducible k-points): 23 s on 4 vCPUs (AMD EPYC).", "Together these used 12 vCPU-minutes."]}}